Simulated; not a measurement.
{"formula": "CsBiF6", "space_group": "R-3", "property": "large polarons", "method": {"name": "r²SCAN, by Fröhlich's model and Feynman's solution of it, from the band masses, the Born charges and the vibrations at Γ", "program": "dft", "known_error": "In our tests on six simple semiconductors and halides, the electrons' coupling lay within 20% of the value that follows from measurements in five (listed by Devreese, arXiv:cond-mat/0004497) and was half of it in CuCl (whose measured phonon we took from memory), and holes, edges of d or f bands and compounds of Pb, Bi or Po weren't tested."}, "notes": ["Spin–orbit coupling is left out. Where an edge is made of the levels of Bi, other than s levels, it can change that carrier's mass severalfold, and the other values change with the mass.", "Masses are in electron masses, at the polar phonons' energy from each band edge, and α is the Fröhlich coupling. The model leaves out short-range forces, which can trap a carrier whatever its α.", "Here k is in the reciprocal vectors of the cell that is given.", "The remaining notes are on the crystal's structure and ground state.", "The gap of a halide in r²SCAN is typically 25 to 35% too narrow, by our tests."], "structure": {"cell": {"a": 7.975, "c": 8.173}, "sites": [["Cs", "3a", 0, 0, 0], ["Bi", "3b", 0, 0, 0.5], ["F", "18f", 0.0503, 0.2229, 0.6456]], "relaxed_in": "r²SCAN", "starting_structure": "a measured one from the Crystallography Open Database"}, "values": {"electron_frohlich_coupling": 7.37, "electron_polaron_binding_meV": null, "electron_polaron_mass_m_e": null, "hole_frohlich_coupling": 22.0, "hole_polaron_binding_meV": null, "hole_polaron_mass_m_e": null, "mean_longitudinal_polar_phonon_meV": 23}, "ground_state": {"method": "r²SCAN", "program": "dft", "energy_above_hull_meV_per_atom": 0, "magnetic_order": "none"}, "notes_on_the_results": {"notes": ["ε∞ is 2.22 and ε₀ is 5.10, and 1/ε∞ − 1/ε₀, as a mean over directions, is 0.255. The longitudinal polar modes that screen most lie between 10 and 71 meV. One mean stands for them only roughly.", "Electrons, at Γ: the conductivity mass is 1.3, and α uses ⟨√m⟩² = 1.3. Summed over the polar modes, α is 7.37, and with a mean phonon of 23 meV the length √(ħ/2mω) is 11.3 Å. The polaron is bound by 204 meV, and its mass is 25. The polaron's binding and mass count as no value, since so strongly coupled a carrier may well trap itself and hop, which a large polaron's model doesn't describe.", "Holes, at the zone-boundary point k = (0.5, 0, 0.5): the conductivity mass is 9.5, and α uses ⟨√m⟩² = 11. Summed over the polar modes, α is 21.97, and with a mean phonon of 23 meV the length √(ħ/2mω) is 3.8 Å. The polaron is bound by 1270 meV, and its mass is 57000. By direction and band, the masses run from about 6.0 to 24 or more, so one mass stands for them only roughly. The polaron's binding and mass count as no value, since so strongly coupled a carrier may well trap itself and hop, which a large polaron's model doesn't describe. At 0.79 Å⁻¹ from this edge the band is still within 0.03 eV of it, where even the heaviest fitted mass would put it 0.10 eV away. So the band is flatter along that way than the model takes it to be, or has another valley there, and these carriers' values are rough."]}, "run_times": {"this_property": ["r²SCAN DFPT Γ-point phonons, permittivity and Born charges with their ground state (8 atoms, 81 k-points, further k-points of its own for the field's response): 14 s on 16 vCPUs (AMD EPYC).", "r²SCAN single point with band energies (8 atoms, 81 k-points, bands at 77 k-points): 10 s on 4 vCPUs (AMD EPYC).", "r²SCAN single point with band energies (8 atoms, 81 k-points, bands at 189 k-points): 11 s on 16 vCPUs (AMD EPYC).", "Together these used 7.3 vCPU-minutes."]}}